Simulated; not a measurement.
{"step": "Mo(N(CH3)2)* + H* → Mo* + HN(CH3)2*", "face": "Mo₃Si(110)", "about": "Part of a network of reactions for the thermal atomic layer deposition of Mo3Si on itself. The slab was cut from the crystal at rev-vdW-DF2's lattice (a = 4.891 Å), and is 6.7 Å thick, with its lowest 44% of atoms held and Si outermost. In rev-vdW-DF2 it had the lowest surface energy of 15 endings of 5 low-index faces that aren't polar, each in its smallest cell, at chemical potentials midway between those of the film's equilibria with its two neighbouring solids. In rev-vdW-DF2's tests of this slab with Cl, CO and an adatom, a finer k-mesh than the energies' moved an energy of adsorption by up to 0.008 eV (0.5%), a wider cell (where the site was the same) by 0.005 eV (0.3%), and more held layers by 0.05 eV (3.1%), where the percentages are of those energies' mean size.", "method": "Plane-wave PAW DFT in our DFT code. rev-vdW-DF2 made the structures and vibrations, from starts that learned potentials proposed, and r²SCAN+rVV10, optB88-vdW and RPBE are single points on those structures. optB88-vdW is close kin to rev-vdW-DF2, so their agreement shows little, and RPBE has no dispersion, so it binds large fragments too weakly. A star marks what is adsorbed. Each fragment is alone in its cell on a clean face, where a film that grows is crowded and rough. Energies are electronic, with no zero-point energy unless they say so. The slab is Mo48Si24, with its lowest 32 atoms held, in a cell of 1.35 nm² by 25 Å, with a dipole correction. Its k-mesh is 2×2 shifted for structures and 3×3 shifted for energies, which are extrapolated from a Gaussian smearing of 0.2 eV. Each energy had a search for lower electronic states. rev-vdW-DF2's also tested for a magnet, and the other methods have spin only where it found one. Wavenumbers are with the slab held still, so by the reduced mass the stretch of a bond to one of its atoms is too low, by up to about half where that atom is much the lighter. Reactants and products are each at their lowest found, and apart, from runs that aren't among those timed here. Atoms count as bonded within 1.22 times the sum of their covalent radii plus 0.1 Å, and hollows of different stacking aren't told apart.", "search": "The learned potential PET-MAD began 36 scans and 80 guesses with the bonds half made, and refined the lowest, which it also tried at 24 other places. Another learned potential climbed from 32 copies of the lowest tops. DFT tried 2 of the lowest paths, and a lower one may exist. Moves between sites and conformers are taken to be faster than the step. One calculator jumped between all these structures, which is the likely cause of any warning on its trajectory's energy.", "known_errors": ["Against 15 barriers of small molecules on Ru, Rh, Ir and NiAl, derived from measurements (three are those of functionals that match molecular beams, one of them RPBE), the mean absolute error was 0.41 eV (46% of the mean size) in rev-vdW-DF2, 0.50 (55%) in r²SCAN+rVV10, 0.35 (39%) in optB88-vdW and 0.16 (18%) in RPBE. On average rev-vdW-DF2 put the 7 from the gas 0.56 eV (77%) too low, the 5 splittings on the surface 0.29 eV (31%) too low and the 3 recombinations 0.28 eV (22%) too high. In rev-vdW-DF2, 29 differences between them of over 0.2 eV (0.87 on average) were 58% off, and 86% had the right sign. So rev-vdW-DF2 missed our pass mark (0.2 eV and 25%, with differences under 50% off and 85% right in sign). RPBE met it. Trends between faces are barely tested. No measured case had a halogen, a precursor or a large ligand, or was on Mo or a silicide.", "In all 26 whole reactions that were checked against tabulated enthalpies (of metal halides, carbonyls and RuO₄), all four methods put the way from the gaseous precursor to the film too far uphill, by a mean 1.6 to 1.9 eV a molecule (47% to 57% of the mean size). Their spread doesn't show this error, and how it's shared among the steps is unknown.", "A random 162 steps were searched again on PET-MAD alone, about three times as hard and from another seed. In rev-vdW-DF2 its top was over 0.1 eV lower (about 14% of a typical barrier) in 24, and that much higher in 11. Only 10 of the lower ones were converged saddles that lead to the products, and those were at most 0.5 eV lower.", "As a test of the program alone, VASP made r²SCAN+rVV10 single points on the same structures for 1099 steps of smaller fragments without spin. Its barriers differed from our DFT code's by a mean 0.004 eV (0.6% of their mean size), and by at most 0.03."], "outcome": "The top is a saddle that was converged on DFT's forces, with a negative curvature along its mode. DFT relaxations from its two sides gave the structures before and after it. Those could stop at 0.05 eV/Å, so either may be a shelf and no true minimum. It's the highest point of a path of several stages, not all of which DFT followed.", "top_above_the_reactants_eV": {"r²SCAN+rVV10": 1.56, "optB88-vdW": 1.44, "RPBE": 1.41}, "reaction_energy_eV": {"rev-vdW-DF2": 0.24, "r²SCAN+rVV10": 0.25, "optB88-vdW": 0.19, "RPBE": 0.1, "range": "0.15 eV, 77% of their mean size (0.06 eV without RPBE)", "signs": "agree"}, "rates": {"about": "By transition-state theory, at kT/h over the highest in free energy of the top and the two sides, with no tunnelling, diffusion or count of equivalent paths. Where two fragments meet, a constant is per site, and is to be multiplied by both coverages. The adsorbate's atoms vibrate harmonically on a rigid slab, with imaginary modes and those under 50 cm⁻¹ raised to that, which understates the entropy of what is loosely bound.", "°C": [200, 300, 400], "forward": {"rev-vdW-DF2_zero_point_change_to_the_top_eV": -0.1, "rev-vdW-DF2_prefactor_over_the_top_at_300_°C_per_s": "5.1e+13", "log10_rate_constant_per_s": {"rev-vdW-DF2": [-1.0, 1.6, 3.5], "r²SCAN+rVV10": [-1.9, 0.9, 2.9], "optB88-vdW": [-0.6, 1.9, 3.8], "RPBE": [-0.3, 2.2, 4.0], "range": [1.6, 1.3, 1.1], "range_without_RPBE": [1.3, 1.0, 0.9]}}, "backward": {"rev-vdW-DF2_zero_point_change_to_the_top_eV": -0.26, "rev-vdW-DF2_prefactor_over_the_top_at_300_°C_per_s": "1.8e+13", "log10_rate_constant_per_s": {"rev-vdW-DF2": [2.8, 4.7, 6.0], "r²SCAN+rVV10": [2.0, 4.1, 5.5], "optB88-vdW": [2.6, 4.6, 5.9], "RPBE": [2.0, 4.1, 5.5], "range": [0.8, 0.6, 0.5], "range_without_RPBE": [0.8, 0.6, 0.5]}}}, "in_rev-vdW-DF2": {"apart": {"Mo(N(CH3)2)*": "Mo to 3 Mo and 3 Si; N to 1 Si", "H*": "H to 3 Mo", "Mo*": "Mo to 3 Mo and 3 Si", "HN(CH3)2*": "N to 1 Mo"}, "along_the_path": {"before": {"eV_against_the_top_on_the_structures_mesh": -1.3, "parting_Mo1–N6_Å": 1.94, "forming_N6–H11_Å": 4.16, "bonded": "Mo to 3 Mo and 3 Si; H to 1 Mo and 1 Si"}, "top": {"eV_against_the_top_on_the_structures_mesh": 0.0, "parting_Mo1–N6_Å": 2.11, "forming_N6–H11_Å": 1.6, "bonded": "Mo to 4 Mo and 2 Si; H to 1 Mo"}, "after": {"eV_against_the_top_on_the_structures_mesh": -1.61, "parting_Mo1–N6_Å": 2.27, "forming_N6–H11_Å": 1.03, "bonded": "Mo to 3 Mo and 3 Si"}}, "at_the_top": {"bonds_to_the_slab_Å": {"Mo1–Si(s)": [2.46, 2.47], "Mo1–Mo(s)": [2.54, 2.78, 3.22, 3.43], "H11–Mo(s)": [2.05]}, "own_bonds_Å": {"Mo1–N6": 2.11, "N6–C7": 1.48}, "bader_charge_e": 0.03, "bader_charges_e": {"Mo1": 0.46, "C2": 0.3, "N6": -1.0, "C7": 0.29}, "work_function_eV": {"clean": 4.7, "with_it": 4.14}, "d_band_centre_of_the_bonded_atoms_when_clean_eV": -0.34, "largest_move_of_a_slab_atom_Å": 0.13, "wavenumbers_cm-1": "1145i 55 76 100 121 145 173 188 216 230 291 354 496 771 884 968 1005 1063 1106 1113 1191 1376 1398 1415 1424 1434 1442 2888 2891 2945 2951 2985 3019", "structure_Å": "Mo1 0.00 0.00 0.92; C2 2.22 -1.44 2.74; H3 2.26 -2.25 1.99; H4 3.24 -1.29 3.14; H5 1.57 -1.75 3.57; N6 1.73 -0.20 2.12; C7 2.00 0.93 3.03; H8 1.66 1.88 2.59; H9 1.49 0.78 4.00; H10 3.09 1.01 3.23; H11 2.88 -0.06 1.03; Mo(s) -1.57 1.39 -1.52; Mo(s) 0.46 -0.04 -1.58; Mo(s) 2.84 1.24 -0.56; Mo(s) -1.96 -1.32 -0.54; Si(s) 0.43 2.26 0.04; Si(s) 0.41 -2.27 0.05"}}, "run_times": ["a search for a fragment's poses with the learned potential PET-MAD (82 atoms): 494 s on 16 vCPUs (AMD EPYC).", "a search for a step's saddles with the learned potential PET-MAD (83 atoms): 3,579 s on 16 vCPUs (AMD EPYC).", "rev-vdW-DF2 search for a saddle and its ends in our DFT code, with the learned potential PET-MAD choosing the steps, 2 runs (83 atoms): 1,156 to 6,009 s each on 16 vCPUs (AMD EPYC, Intel Xeon).", "rev-vdW-DF2 relaxation of a slab in our DFT code (72 atoms): 31 s on 16 vCPUs (AMD EPYC).", "rev-vdW-DF2 single point on a slab in our DFT code, with a search for lower electronic states, 3 runs (72 to 83 atoms): 15 to 289 s each on 16 vCPUs (AMD EPYC).", "r²SCAN+rVV10 single point on a slab in our DFT code, with a search for lower electronic states, 2 runs (72 to 83 atoms): 108 to 234 s each on 16 vCPUs (AMD EPYC).", "optB88-vdW single point on a slab in our DFT code, with a search for lower electronic states, 2 runs (72 to 83 atoms): 43 to 163 s each on 16 vCPUs (AMD EPYC, Intel Xeon).", "RPBE single point on a slab in our DFT code, with a search for lower electronic states, 2 runs (72 to 83 atoms): 35 to 74 s each on 16 vCPUs (AMD EPYC).", "searches for saddles and their ends with a learned potential, and not DFT (83 atoms): 8 s on one shared H100.", "rev-vdW-DF2 force constants of an adsorbate by finite differences in our DFT code, 2 runs (83 atoms): 496 to 1,781 s each on 16 vCPUs (AMD EPYC, Intel Xeon)."]}